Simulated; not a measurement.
{"formula": "K2Mg2AsP", "space_group": "P4mm", "property": "point defect", "of": {"defect": "C on P's site"}, "method": {"name": "HSE06 supercell at one k-point, with the atoms held where r²SCAN+rVV10 left them after a search in PBEsol, and corrected for its size", "program": "VASP 6.6.1, with our DFT code for the band gap and the permittivities, and pydefect 0.10.1 for the correction", "known_error": "Only two deep acceptors' levels were checked, which were 0.06 and 0.13 eV deeper than measured; it binds localised holes less deeply than our study in r²SCAN, by up to 2 eV in the widest gaps."}, "notes": ["Charges from +1 to −1 were calculated, in a supercell of 48 atoms whose images lie 11.8 Å apart. There, at one mean-value k-point, away from Γ, VASP relaxed ten defect structures with PBEsol, and then, with r²SCAN+rVV10, the best at each charge that the defect held. A relaxation stops, often at its first step in the second functional, once it is predicted to gain under 4 meV more in the first or 8 meV in the second, and that gain is counted. One that runs out of steps may have up to 50 meV left. The size correction (after Kumagai and Oba) uses a static permittivity of 8.2 to 11.2 by axis.", "Each charge's spin was chosen at a k-point that splits degenerate levels, and in PBEsol unless another came close there, so a higher one may be the true one. Only the nearest neighbours are listed, so longer bonds may be left out.", "The remaining notes are on the crystal's structure and ground state.", "The gap in r²SCAN+rVV10 is typically 20 to 30% too narrow, by our tests."], "values": {"host_band_gap_eV": 2.27, "stable_charges": [1, 0, -1], "transition_levels": [{"charges": "+1/0", "above_valence_band_eV": 0.21, "below_conduction_band_eV": 2.06}, {"charges": "0/-1", "above_valence_band_eV": 1.2, "below_conduction_band_eV": 1.07}]}, "structure": {"cell": {"a": 4.481, "c": 7.607}, "sites": [["K", "1a", 0, 0, 0], ["K", "1b", 0.5, 0.5, 0.2791], ["Mg", "2c", 0.5, 0, 0.645], ["As", "1a", 0, 0, 0.4495], ["P", "1b", 0.5, 0.5, 0.8278]], "relaxed_in": "r²SCAN+rVV10", "starting_structure": "a calculated one from the Open Quantum Materials Database"}, "ground_state": {"method": "r²SCAN+rVV10", "program": "our DFT code", "energy_above_hull_meV_per_atom": 2, "magnetic_order": "none"}, "notes_on_the_results": {"notes": ["VASP then ran HSE06 on four of the defect's structures and on the perfect cell, with the atoms held. Those are the states that were stable in r²SCAN or might become so, and the hybrid hasn't tested any other charge. The valence-band top is the perfect cell's highest level, moved by r²SCAN's step from its k-point to the true top, and the gap of 2.3 eV is HSE06's by our DFT code.", "As the Fermi level rises through the gap, the defect's charge goes from +1 to 0, then −1. (+1/0) lies 0.21 eV above the valence-band top and 2.06 eV below the conduction-band bottom. (0/−1) lies 1.20 eV above the valence-band top and 1.07 eV below the conduction-band bottom.", "Counting from the valence-band top, the study from r²SCAN+rVV10's energies, in the same gap, has (+1/0) unsettled at 0.21 eV; (0/−1) at 1.20 eV. That study's energy at a charge of 0 isn't plain r²SCAN's, whose self-interaction tends to spread a carrier. The trapped hole's energy is taken from its orbital, as calculated in the same structure without that carrier.", "At a charge of −1, it has 4 Mg at 2.22 Å and 4 K at 3.60 Å, where P had 4 Mg at 2.64 Å and 5 K at 3.43 Å (of which 1 K is now 3.85 Å away), and lies 0.5 Å off the site. At a charge of 0, with one unpaired electron and 77% of the atoms' spin on one C, it has 4 Mg at 2.27 Å, where P had 4 Mg at 2.64 Å and 5 K at 3.43 Å (of which 5 K are now 3.70 to 4.02 Å away), and lies 0.5 Å off the site. At a charge of +1, with two unpaired electrons and 66% of the atoms' spin on one C, it has 4 Mg at 2.29 Å, where P had 4 Mg at 2.64 Å and 5 K at 3.43 Å (of which 5 K are now 3.81 to 4.19 Å away), and lies 0.7 Å off the site.", "With self-interaction taken out, the study in r²SCAN traps a hole 1.20 eV from the valence-band top, at a charge of 0. Methods can differ by half an eV or more on such a carrier, even on one structure."]}, "run_times": {"this_property": ["Our DFT code, r²SCAN single point, 2 runs (6 atoms): 7 s (75 k-points) and 12 s (294 k-points) on 4 vCPUs (Intel Xeon).", "Our DFT code, r²SCAN single point with band energies, 3 runs (6 atoms): from 5 s (128 k-points, bands at 4 k-points) to 18 s (75 k-points, bands at 64 k-points) on 4 vCPUs, summing to 29 s.", "Our DFT code, HSE06 single point with band energies (6 atoms, 75 k-points, bands at 2 k-points): 14 s on 16 vCPUs (AMD EPYC).", "Our DFT code, r²SCAN DFPT Γ-point phonons, permittivity and Born charges with their ground state (6 atoms, 100 k-points, further k-points of its own for the field's response): 39 s on 4 vCPUs (AMD EPYC).", "pydefect, finite-size charge corrections, 17 runs: 2 to 3 s each on 4 vCPUs, summing to 35 s.", "Its runs, timed or not, include those on the perfect crystal, and the semilocal search for the defect's structures."]}}